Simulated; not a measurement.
{"formula": "Fr2NaCeI6", "space_group": "Fm-3m", "property": "magnetic ordering temperature, exchange couplings and magnons", "method": {"name": "r²SCAN+U (U = 1 eV on Ce) fit to collinear orders' energies, with a classical Monte Carlo", "program": "The DFT code and UppASD 6.0.2", "known_error": "Our tests had too few crystals with such spins to give its error."}, "notes": ["These values belong to the calculated collinear order, which may well not be the real one, and another order would have others.", "The couplings are from the energies of collinear orders, with the relaxed crystal held. 8 runs were made, in cells of up to 40 atoms. The k-meshes have 6 to 18 points.", "The remaining notes are on the crystal's structure and ground state.", "Nearly all the compounds of Fr from which the hull is built are copies of like elements' compounds, so a missing competing phase is likelier than usual.", "In our tests on UO₂, CeO₂ and CeF₃, the gap in r²SCAN+U was about 1 to 3 eV too narrow (against the measured gaps in Chen and Kaltsoyannis, J. Phys. Chem. C 126, 11426, 2022; Lukens et al., Chemical Science, 2023; and Itoh et al., Journal of Luminescence, 2009).", "r²SCAN+U can choose the wrong magnetic order, or give one to a crystal that really has none."], "caution": "The crystal's structure or ground state is in some doubt; see the notes after the results.", "values": {"curie_temperature_K": null}, "structure": {"cell": {"a": 12.496}, "sites": [["Fr", "8c", 0.25, 0.25, 0.25], ["Na", "4a", 0, 0, 0], ["Ce", "4b", 0.5, 0.5, 0.5], ["I", "24e", 0.2501, 0, 0]], "relaxed_in": "r²SCAN+U (U = 1 eV on Ce)", "starting_structure": "a guess, made by putting other elements into another crystal's structure, with its cell estimated from like compounds, by learned potentials and a fit to DFT's volumes"}, "ground_state": {"method": "r²SCAN+U", "program": "dft", "energy_above_hull_meV_per_atom": 0, "magnetic_order": "ferromagnetic", "kind_of_order_is_decided_in_this_method": false}, "notes_on_the_results": {"notes": ["Because of the f moments of Ce, none of the figures below is given as a value.", "They are fitted to E = −Σ J e·e over pairs of unit vectors, so a positive J favours parallel spins. There is 1 coupling, out to 8.8 Å, which takes in those of longer bonds. The fit misses the energies by 0.00 meV per spin, where those energies span 0.07 meV per spin. The spins are Ce 1.0 μB, by the orders' net moments. Spin–orbit coupling is left out, and the functional describes the f moments of Ce badly, so what follows may be far from the truth. One of the orders lies 0.07 meV per spin below the calculated order.", "No coupling reaches 0.01 meV, so its spins are as good as free, and there are no values.", "The remaining notes are on the crystal's structure and ground state.", "The magnetic order is undecided, since the lowest states are too close to rank with confidence. The spins lie 8.8 Å or more apart and hardly couple, so they would be paramagnetic at all but the lowest temperatures."]}, "run_times": {"this_property": ["r²SCAN+U single point, 4 runs (20 atoms, spin-polarised): from 3.5 min (16 k-points) to 13 min (18 k-points) on 4 vCPUs (Intel Xeon), summing to 29 min.", "r²SCAN+U single point, 4 runs (40 atoms, spin-polarised): from 88 s (9 k-points) to 2.0 min (6 k-points) on 16 vCPUs, summing to 6.8 min.", "Together these used 3.7 vCPU-hours."]}}